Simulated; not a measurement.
{"formula": "MgIr3B", "space_group": "R-3m", "property": "relaxed structure and formation energy", "method": {"name": "r²SCAN", "program": "our DFT code", "known_error": "On alloys and other crystals with few anions or none in our tests, it missed measured formation enthalpies by 0.05 eV per atom and volumes by 1.5% on average. Its competing phases and elements may have used any of our builds. Put on one zero, their energies agreed within 0.13 meV per atom in nine of ten, but about one magnetic run in fifty ended in another state."}, "notes": ["A learned potential took the relaxation's first steps, and DFT finished it. No distortion of lower symmetry was looked for, except any that an order of spins or orbitals brings, so the crystal may be unstable against one.", "The values with spin–orbit coupling rest on a further run, with no atom moved. All the others leave it out. In our tests on six compounds, our DFT code and VASP differed by 0.01 eV per atom on average in the coupling's effect on the formation energy.", "The hull is built from a list of measured and predicted phases of these elements, in the same method. Most of those were relaxed by a learned potential and then loosely by DFT, which in a few left the potential's cell as it was.", "In our tests the cohesive energies of 22 transition metals missed by 0.4 eV per atom on average, and a compound carries its elements' errors in proportion.", "The states at the Fermi level are averaged over about 0.1 eV.", "The formation energy is relative to hcp Mg, fcc Ir and α-rhombohedral B.", "Our list of phases has no other structure of this formula, so none was compared."], "values": {"formation_energy_eV_per_atom": -0.339, "energy_above_hull_meV_per_atom": 62, "cohesive_energy_eV_per_atom": 6.19, "band_gap_eV": 0.0, "states_at_fermi_level_per_eV_per_atom": 0.58, "unenhanced_sommerfeld_coefficient_mJ_per_K2_per_mol_of_atoms": 1.36, "density_g_per_cm3": 14.74, "volume_Å3_per_atom": 13.78, "magnetic_order": "none", "formation_energy_with_spin_orbit_eV_per_atom": -0.321, "band_gap_with_spin_orbit_eV": 0.0, "states_at_fermi_level_with_spin_orbit_per_eV_per_atom": 0.67, "dimensions_of_bonding": 3, "is_polar": false, "nearest_neighbours_Å": {"Ir–B": 2.12, "Mg–Ir": 2.73}, "neighbours": {"Mg": "9 Ir (3 at 2.73 and 6 at 2.78 Å) and 1 Mg at 3.14 Å", "Ir": "2 B at 2.12 and 2.14 Å (98° apart), 7 Ir at 2.71 to 2.85 Å and 3 Mg (1 at 2.73 and 2 at 2.78 Å)", "B": "6 Ir (3 at 2.12 and 3 at 2.14 Å) [BIr₆ trigonal prism]"}, "lowest_mixture_of_other_formulas": [{"formula": "Mg6Ir11B6", "space_group": "Pmmm", "share_of_atoms": 0.767, "formation_energy_eV_per_atom": -0.522, "structure_is_by_analogy": true}, {"formula": "Ir", "share_of_atoms": 0.233}], "energy_above_that_mixture_meV_per_atom": 62}, "structure": {"cell": {"a": 5.558, "c": 15.454}, "sites": [["Mg", "6c", 0, 0, 0.1017], ["Ir", "18h", 0.1626, 0.8374, 0.4238], ["B", "6c", 0, 0, 0.3293]], "relaxed_in": "r²SCAN", "before_relaxation": {"source": "a calculated one from the Alexandria database", "space_group": "R-3m", "cell": {"a": 5.604, "c": 15.56}, "sites": [["Mg", "6c", 0, 0, 0.1005], ["Ir", "18h", 0.1626, 0.8374, 0.4239], ["B", "6c", 0, 0, 0.3294]]}}, "notes_on_the_results": {"notes": ["No lower state came from starting with parallel or opposed spins."]}, "run_times": {"relaxation_and_ground_state": ["The learned potential PET-MAD, first guess at the structure, which DFT may not use (10 atoms): 16 s on 4 vCPUs (AMD EPYC).", "Our DFT code, r²SCAN single point, 8 runs (10 atoms): from 10 s (4×4×4 k-mesh, spin-polarised) to 42 s (9×9×9 k-mesh) on 4 vCPUs (Intel Xeon), summing to 3.0 min.", "Our DFT code, r²SCAN single point, 4 runs (spin-polarised, light settings): from 8 s (10 atoms, 245 k-points) to 15 s (20 atoms, 200 k-points) on 16 vCPUs, summing to 43 s.", "Our DFT code, r²SCAN relaxation (10 atoms, 320 k-points, 5 steps): 6 s on 16 vCPUs (Intel Xeon).", "Our DFT code, r²SCAN single point with band energies (10 atoms, 7×7×7 k-mesh, bands at 189 k-points): 17 s on 16 vCPUs (Intel Xeon).", "Our DFT code, r²SCAN single point with density of states (10 atoms, 196 k-points, 1,568-point k-mesh for the density of states): 11 s on 16 vCPUs (Intel Xeon).", "Our DFT code, r²SCAN+SOC single point with density of states (10 atoms, 196 k-points, 1,568-point k-mesh for the density of states): 36 s on 16 vCPUs (Intel Xeon).", "Together these used 43 vCPU-minutes."]}}